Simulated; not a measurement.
{"formula": "C10H4N2S6", "space_group": "P-1", "property": "band gap", "method": {"name": "HSE06, without phonons or spin–orbit coupling, but for the values that name the coupling", "program": "dft", "known_error": ""}, "notes": ["Coordinates of k are in the reciprocal axes of the conventional cell."], "values": {"band_gap_eV": 1.1, "gap_type": "direct", "valence_top_at": "zone-boundary point k = (0.5, 0.5, 0.5)", "conduction_bottom_at": "zone-boundary point k = (0.5, 0.5, 0.5)", "least_direct_gap_eV": 1.1, "band_gap_with_spin_orbit_eV": 1.1}, "structure": {"cell": {"a": 6.77, "b": 7.315, "c": 13.372, "alpha": 76.23, "beta": 88.29, "gamma": 71.07}, "sites": [["C", "2i", 0.0071, 0.4521, 0.3093], ["C", "2i", 0.0255, 0.5507, 0.207], ["C", "2i", 0.0442, 0.2646, 0.9842], ["C", "2i", 0.1277, 0.1667, 0.0804], ["C", "2i", 0.1791, 0.9672, 0.272], ["C", "2i", 0.2133, 0.5662, 0.1732], ["C", "2i", 0.3192, 0.848, 0.472], ["C", "2i", 0.3698, 0.9782, 0.2451], ["C", "2i", 0.3976, 0.4909, 0.2361], ["C", "2i", 0.467, 0.2564, 0.5626], ["H", "2i", 0.293, 0.7674, 0.5482], ["H", "2i", 0.3005, 1.0004, 0.4748], ["H", "2i", 0.3433, 0.2774, 0.5059], ["H", "2i", 0.4558, 0.4015, 0.5745], ["N", "2i", 0.0045, 0.3663, 0.3939], ["N", "2i", 0.4468, 0.5691, 0.7145], ["S", "2i", 0.0269, 0.9102, 0.822], ["S", "2i", 0.1072, 0.8536, 0.3908], ["S", "2i", 0.1862, 0.3495, 0.8817], ["S", "2i", 0.2246, 0.6809, 0.0445], ["S", "2i", 0.3905, 0.1081, 0.1184], ["S", "2i", 0.3966, 0.1122, 0.6798]], "relaxed_in": "r²SCAN+rVV10", "starting_structure": "a measured one from the Crystallography Open Database"}, "ground_state": {"method": "r²SCAN+rVV10", "program": "dft", "energy_above_hull_meV_per_atom": 381, "band_gap_eV": 0.46, "magnetic_order": "none"}, "notes_on_the_results": {"notes": ["Spin–orbit coupling doesn't change the gap in r²SCAN on this structure, and so is taken not to change HSE06's.", "The remaining notes are on the crystal's structure and ground state.", "Its volume ends 6% smaller than in the measured structure from which it began. The calculation leaves out thermal and zero-point expansion."]}, "run_times": {"this_property": ["HSE06 single point with band energies (44 atoms, 18 k-points, bands at 9 k-points): 35 s on 32 vCPUs (Intel Xeon).", "r²SCAN single point, 2 runs (44 atoms): 6 s (18 k-points) and 17 s (80 k-points) on 16 vCPUs (AMD EPYC).", "r²SCAN single point with band energies, 2 runs (44 atoms, 50 k-points): 27 s (bands at 135 k-points) and 29 s (bands at 75 k-points) on 16 vCPUs (AMD EPYC).", "r²SCAN+SOC single point with band energies (44 atoms, 30 k-points, with a search for the band edges over many further k-points): 37 s on 16 vCPUs (AMD EPYC).", "Together these used 50 vCPU-minutes.", "Of these, the runs added for a study of the band edges with spin–orbit coupling (methods run: r²SCAN, r²SCAN+SOC) used 31 vCPU-minutes.", "A calculation may also rest on runs that weren't added for it."]}}